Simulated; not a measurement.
{"formula": "C21H15F2NO", "space_group": "P2_1", "property": "orbital make-up of the electronic states", "method": {"name": "r²SCAN+rVV10, with Löwdin's projections of the states", "program": "our DFT code", "known_error": "In our tests on 61 crystals, our DFT code and VASP agreed within 0.05 eV on a centre and 1 point on a share nine times in ten, but another choice of orbitals often changes a share by 10 to 60% of itself, and typically moves a centre by 0.1 eV, or by 0.3 for an early metal's d and 0.7 for a metal's p."}, "notes": ["Our DFT code projects the states on free atoms' orbitals, made orthogonal by Löwdin's method, and our own script averages over energy, so counts and shares are approximate.", "A shell's centre is the mean energy of the middle 80% of its filled states, over all its element's atoms, and its marks are the means around their 10% and 90% points. Its count includes its share of the bonds, so a formally empty shell has one too.", "What a shell has below the lowest energy that is counted, as in the 2s bands of N, O and F, is left out, so its count can be short.", "Energies are from the valence-band top, and states are counted down to −12 eV. A shell may have gaps between its marks, so its centre is a mean and needn't be a level. Weight in a distant band can pull a mark far out, and the centre too.", "The shares of the highest filled and the lowest empty state are means over any states that are degenerate with them. Those within 0.3 eV can differ, since a flatter band nearby can outweigh that state.", "The rest of the states lies in shells that aren't named, such as most elements' outer s, or in no orbital, as between the atoms.", "The remaining notes are on the crystal's structure and ground state.", "In a crystal of molecules, the gap in r²SCAN+rVV10 was typically 35 to 45% narrower than by G₀W₀ in our tests."], "caution": "The crystal's structure or ground state is in some doubt; see the notes after the results.", "structure": {"cell": {"a": 5.387, "b": 8.939, "c": 15.803, "beta": 94.17}, "sites": [["C", "2a", 0.0028, 0, 0.0049], ["C", "2a", 0.0155, 0.8391, 0.6297], ["C", "2a", 0.039, 0.9411, 0.5631], ["C", "2a", 0.0322, 0.1763, 0.8589], ["C", "2a", 0.0513, 0.2718, 0.7902], ["C", "2a", 0.1558, 0.2553, 0.2391], ["C", "2a", 0.1581, 0.3604, 0.3063], ["C", "2a", 0.1419, 0.6084, 0.7043], ["C", "2a", 0.1666, 0.7088, 0.6338], ["C", "2a", 0.2044, 0.9155, 0.5023], ["C", "2a", 0.2194, 0.1768, 0.9247], ["C", "2a", 0.2563, 0.3652, 0.7859], ["C", "2a", 0.3226, 0.2716, 0.1752], ["C", "2a", 0.2833, 0.4604, 0.7092], ["C", "2a", 0.3339, 0.4768, 0.3083], ["C", "2a", 0.3334, 0.685, 0.5705], ["C", "2a", 0.3538, 0.7871, 0.506], ["C", "2a", 0.4226, 0.2732, 0.9216], ["C", "2a", 0.4411, 0.3661, 0.8523], ["C", "2a", 0.4931, 0.3865, 0.1789], ["C", "2a", 0.4998, 0.489, 0.2462], ["H", "2a", 0.0169, 0.4104, 0.0423], ["H", "2a", 0.0276, 0.9535, 0.0685], ["H", "2a", 0.0942, 0.7711, 0.2609], ["H", "2a", 0.0738, 0.5413, 0.441], ["H", "2a", 0.1267, 0.6024, 0.1401], ["H", "2a", 0.1654, 0.5688, 0.9999], ["H", "2a", 0.2144, 0.9943, 0.4506], ["H", "2a", 0.315, 0.1905, 0.1241], ["H", "2a", 0.3443, 0.5565, 0.3601], ["H", "2a", 0.3633, 0.0778, 0.7502], ["H", "2a", 0.3988, 0.9386, 0.1509], ["H", "2a", 0.3757, 0.8972, 0.8696], ["H", "2a", 0.4461, 0.5852, 0.5723], ["H", "2a", 0.4858, 0.7683, 0.4584], ["H", "2a", 0.4355, 0.7737, 0.0261], ["O", "2a", 0.2195, 0.0878, 0.9942], ["N", "2a", -0.0036, 0.6319, 0.7649], ["F", "2a", 0.2041, 0.3788, 0.6374], ["F", "2a", 0.4672, 0.9862, 0.299]], "relaxed_in": "r²SCAN+rVV10", "starting_structure": "a measured one from the Crystallography Open Database"}, "values": {"filled_shells": {"C 2p": {"electrons_per_atom": 2.7, "centre_eV": -4.7, "lower_mark_eV": -9.3, "upper_mark_eV": -0.8}, "H 1s": {"electrons_per_atom": 0.7, "centre_eV": -5.49, "lower_mark_eV": -9.5, "upper_mark_eV": -2.8}, "O 2p": {"electrons_per_atom": 4.1, "centre_eV": -4.38, "lower_mark_eV": -7.8, "upper_mark_eV": -0.8}, "N 2p": {"electrons_per_atom": 3.5, "centre_eV": -3.3, "lower_mark_eV": -8.8, "upper_mark_eV": -0.6}, "F 2p": {"electrons_per_atom": 5.2, "centre_eV": -5.5, "lower_mark_eV": -8.7, "upper_mark_eV": -3.4}}, "shares_within_0.3_eV_of_the_valence_band_top_percent": {"C 2p": 81, "O 2p": 11, "N 2p": 3, "H 1s": 2, "F 2p": 1, "the rest": 1}, "shares_within_0.3_eV_of_the_conduction_band_bottom_percent": {"C 2p": 77, "N 2p": 18, "F 2p": 2, "the rest": 3}, "shares_of_the_highest_filled_state_percent": {"C 2p": 67, "O 2p": 23, "H 1s": 3, "N 2p": 3, "F 2p": 1, "the rest": 2}, "shares_of_the_lowest_empty_state_percent": {"C 2p": 80, "N 2p": 14, "F 2p": 2, "the rest": 4}}, "ground_state": {"method": "r²SCAN+rVV10", "program": "our DFT code", "energy_above_hull_meV_per_atom": 235, "magnetic_order": "none"}, "notes_on_the_results": {"notes": ["The remaining notes are on the crystal's structure and ground state.", "The crystal's relaxation moved far from the starting structure.", "Its volume ends 8% smaller than in the measured structure from which it began. The calculation leaves out thermal and zero-point expansion."]}, "run_times": {"this_property": ["Our DFT code, r²SCAN+rVV10 single point with density of states (80 atoms, 45 k-points, 308-point k-mesh for the density of states): 4.5 min on 16 vCPUs (AMD EPYC)."]}}